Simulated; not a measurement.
{"formula": "SrZnCr2O8", "space_group": "R-3", "property": "relaxed structure and formation energy", "method": {"name": "r²SCAN", "program": "dft", "known_error": "On oxides and halides in our tests, it missed measured formation enthalpies by 0.07 eV per atom and volumes by 1% on average. Its competing phases and elements may have used one too. Put on one zero, their energies agreed within 0.13 meV per atom in nine of ten, but about one magnetic run in fifty ended in another state."}, "notes": ["A learned potential took the relaxation's first steps, and DFT finished it. No distortion of lower symmetry was looked for, except any that an order of spins or orbitals brings, so the crystal may be unstable against one.", "The hull is built from a list of measured and predicted phases of these elements, in the same method. Most of those were relaxed by a learned potential and then loosely by DFT, which in a few left the potential's cell as it was.", "In our tests the cohesive energies of 22 transition metals missed by 0.4 eV per atom on average, and a compound carries its elements' errors in proportion.", "A label such as O1 counts that element's sites, in the structure's order.", "Our list of phases has no other structure of this formula, so none was compared.", "In a chromate or an alkali metal's vanadate, the gap in r²SCAN can be too wide, as four were by 15 to 23% in our tests."], "values": {"formation_energy_eV_per_atom": -2.108, "energy_above_hull_meV_per_atom": 55, "cohesive_energy_eV_per_atom": 4.86, "band_gap_eV": 2.86, "gap_is_direct": false, "least_direct_gap_eV": 2.89, "density_g_per_cm3": 4.28, "volume_Å3_per_atom": 12.44, "magnetic_order": "none", "dimensions_of_bonding": 3, "is_polar": false, "nearest_neighbours_Å": {"Cr–O": 1.64, "Zn–O": 2.08, "Sr–O": 2.86}, "neighbours": {"Sr": "12 O at 2.86 Å [SrO₁₂ cuboctahedron]", "Zn": "6 O at 2.08 Å [ZnO₆ octahedron]", "Cr": "4 O at 1.64 Å [CrO₄ tetrahedron]", "O1": "1 Cr at 1.64 Å and 3 Sr at 2.86 Å", "O2": "1 Cr at 1.64 Å, 1 Zn at 2.08 Å (Cr–O–Zn 126°) and 1 Sr at 2.86 Å"}, "shortest_distances_of_other_pairs_Å": {"Zn–Cr": 3.32, "Sr–Cr": 3.39}, "lowest_mixture_of_other_formulas": [{"formula": "SrCrO4", "space_group": "P2_1/c", "share_of_atoms": 0.5, "formation_energy_eV_per_atom": -2.553, "structure_is_from": "the Materials Project"}, {"formula": "ZnCrO4", "space_group": "Cmcm", "share_of_atoms": 0.5, "formation_energy_eV_per_atom": -1.774, "structure_is_from": "the Materials Project"}], "energy_above_that_mixture_meV_per_atom": 55}, "structure": {"cell": {"a": 4.942, "c": 21.177}, "sites": [["Sr", "3a", 0, 0, 0], ["Zn", "3b", 0, 0, 0.5], ["Cr", "6c", 0, 0, 0.2468], ["O", "6c", 0, 0, 0.3241], ["O", "18f", 0.0033, 0.3198, 0.2246]], "relaxed_in": "r²SCAN", "before_relaxation": {"source": "a calculated one from the Alexandria database", "space_group": "R-3", "cell": {"a": 5.025, "c": 21.659}, "sites": [["Sr", "3a", 0, 0, 0], ["Zn", "3b", 0, 0, 0.5], ["Cr", "6c", 0, 0, 0.2468], ["O", "6c", 0, 0, 0.3236], ["O", "18f", 0.0053, 0.3205, 0.2247]]}}, "notes_on_the_results": {"notes": ["Through its 12 O, Sr shares edges with 6 Sr and 6 Cr, and corners with 6 Zn. Through its 6 O, Zn shares corners with 6 Sr and 6 Cr. Through its 4 O, Cr shares edges with 3 Sr, and corners with 3 Zn.", "The formation energy is relative to fcc Sr (ferromagnetic in r²SCAN, unlike the real metal; the moments lower that metal by about 8 meV per Sr atom), hcp Zn, antiferromagnetic bcc Cr and O₂ molecules.", "No moments survive from a start with parallel spins.", "The band gap is indirect, from the zone-boundary point k = (0, 0.5, 1) to a point near k = (0.62, −0.36, 0.83). The least direct gap lies at the zone-boundary point k = (0, 0.5, 1). Here k is in the reciprocal axes of the conventional cell."]}, "run_times": {"relaxation_and_ground_state": ["The learned potential PET-OMat, first guess at the structure, which DFT may not use (12 atoms): 10 s on 4 vCPUs (AMD EPYC).", "r²SCAN single point, 2 runs (12 atoms): 9 s (81 k-points, spin-polarised) and 13 s (256 k-points) on 4 vCPUs (AMD EPYC).", "r²SCAN relaxation (12 atoms, 81 k-points, 9 steps): 13 s on 4 vCPUs (AMD EPYC).", "r²SCAN single point with band energies, 2 runs (12 atoms, 81 k-points): 10 s (bands at 47 k-points) and 13 s (bands at 69 k-points) on 4 vCPUs (AMD EPYC).", "Together these used 4.5 vCPU-minutes."]}}